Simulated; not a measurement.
{"formula": "Mg8IrPt2", "space_group": "C2/m", "property": "orbital make-up of the electronic states", "method": {"name": "r²SCAN, with Löwdin's projections of the states", "program": "our DFT code", "known_error": "In our tests on 61 crystals, our DFT code and VASP agreed within 0.05 eV on a centre and 1 point on a share nine times in ten, but another choice of orbitals often changes a share by 10 to 60% of itself, and typically moves a centre by 0.1 eV, or by 0.3 for an early metal's d and 0.7 for a metal's p."}, "notes": ["Our DFT code projects the states on free atoms' orbitals, made orthogonal by Löwdin's method, and our own script averages over energy, so counts and shares are approximate.", "A shell's centre is the mean energy of the middle 80% of its filled states, over all its element's atoms, and its marks are the means around their 10% and 90% points. Its count includes its share of the bonds, so a formally empty shell has one too.", "Energies are from the Fermi level, and states are counted down to −12 eV. A shell may have gaps between its marks, so its centre is a mean and needn't be a level. Weight in a distant band can pull a mark far out, and the centre too.", "Densities of states are of both spins, and are converged to about 5%, except beside narrow peaks and in dips. Those at the Fermi level are averaged over about 0.1 eV, so beside a steep edge they take in its tail.", "These states are calculated without spin–orbit coupling, which would split Ir 5d and Pt 5d."], "caution": "Some of these results are doubtful; see the notes after them.", "structure": {"cell": {"a": 14.918, "b": 4.471, "c": 6.44, "beta": 112.45}, "sites": [["Mg", "4i", 0.1119, 0, 0.4355], ["Mg", "4i", 0.1634, 0, 0.9252], ["Mg", "4i", 0.3191, 0, 0.7507], ["Mg", "4i", 0.4776, 0, 0.2282], ["Ir", "2a", 0, 0, 0], ["Pt", "4i", 0.3152, 0, 0.3228]], "relaxed_in": "r²SCAN", "starting_structure": "a calculated one from the Alexandria database"}, "values": {"filled_shells": {"Ir 5d": {"electrons_per_atom": 8.8, "centre_eV": -2.21, "lower_mark_eV": -3.3, "upper_mark_eV": -1.3}, "Pt 5d": {"electrons_per_atom": 9.5, "centre_eV": -3.39, "lower_mark_eV": -4.2, "upper_mark_eV": -2.4}}, "states_at_the_fermi_level_per_eV_per_atom": 0.34, "mean_states_per_eV_per_atom_in_ranges_from_the_fermi_level": {"−1.5 to 0 eV": 0.33, "−0.3 to 0 eV": 0.36, "0 to 0.3 eV": 0.34, "0 to 1.5 eV": 0.32}, "shares_at_the_fermi_level_percent": {"Ir 5d": 11, "Pt 5d": 7, "the rest": 82}, "states_at_the_fermi_level_per_eV_per_atom_of_its_element": {"Ir 5d": 0.4, "Pt 5d": 0.13}}, "ground_state": {"method": "r²SCAN", "program": "our DFT code", "energy_above_hull_meV_per_atom": 29, "magnetic_order": "none"}, "notes_on_the_results": {"notes": ["Within 1.5 eV of the Fermi level the density of states, per eV and atom and averaged over about 0.1 eV, is highest (0.53) at the lower end of that range. Within 1.5 eV of the Fermi level it is lowest (0.24) at −1.25 eV.", "The rest of the states lies in shells that aren't named, such as most elements' outer s, or in no orbital, as between the atoms. At the Fermi level it is so large that the named shells are a poor description. Most metals' empty p shells aren't projected on, so their neighbours' counts and shares take in part of that weight."]}, "run_times": {"this_property": ["Our DFT code, r²SCAN single point with density of states (11 atoms, 384 k-points, 2,816-point k-mesh for the density of states): 46 s on 16 vCPUs (AMD EPYC)."]}}